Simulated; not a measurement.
{"formula": "Ba2Sr2La2Cu6O13", "space_group": "Fmm2", "property": "altermagnetism and spin splitting", "method": {"name": "r²SCAN+U (U = 3 eV on Cu)", "program": "dft", "known_error": "Its classing of a given order agreed with a second analysis for all 137 antiferromagnets in our tests, and r²SCAN overstated the largest splitting by 40% in the one metal that we set against photoemission (Yang et al., arXiv:2405.12575)."}, "notes": ["These values belong to the calculated collinear order, which may well not be the real one, and another order would have others.", "The remaining notes are on the crystal's structure and ground state.", "In our tests on ten oxides and oxychlorides of divalent Cu, the gap in r²SCAN with a U missed measured ones by 0.4 eV on average, and was from 1.0 too narrow to 0.4 too wide.", "r²SCAN+U can choose the wrong magnetic order, or give one to a crystal that really has none."], "caution": "Some of these results are doubtful; see the notes after them.", "values": {"is_altermagnet": true, "largest_spin_moment_within_a_sphere_μB": 0.6, "wave_type": "d", "mean_splitting_in_the_top_1_eV_of_filled_states_eV": 0.006, "mean_splitting_in_the_bottom_1_eV_of_empty_states_eV": 0.001, "largest_splitting_in_those_filled_states_eV": 0.065, "is_clearly_below_other_sorts_of_order": false, "best_other_order_less_best_altermagnet_meV_per_magnetic_atom": 0.4}, "structure": {"cell": {"a": 7.717, "b": 7.907, "c": 23.447}, "sites": [["Ba", "8d", 0.2446, 0, 0], ["Sr", "8d", 0.2474, 0, 0.1903], ["La", "8d", 0.2503, 0, 0.8415], ["Cu", "8c", 0, 0.2355, 0.0961], ["Cu", "8c", 0, 0.249, 0.4186], ["Cu", "8c", 0, 0.2483, 0.7637], ["O", "4a", 0, 0, 0.1084], ["O", "4a", 0, 0, 0.2699], ["O", "4a", 0, 0, 0.4091], ["O", "4a", 0, 0, 0.7769], ["O", "4a", 0, 0, 0.9108], ["O", "8b", 0.25, 0.25, 0.2735], ["O", "8b", 0.25, 0.25, 0.4085], ["O", "8c", 0, 0.2064, 0.6705], ["O", "8c", 0, 0.2359, 0.5188]], "relaxed_in": "r²SCAN+U (U = 3 eV on Cu)", "starting_structure": "a calculated one from the Materials Project"}, "ground_state": {"method": "r²SCAN+U", "program": "dft", "energy_above_hull_meV_per_atom": 27, "magnetic_order": "antiferromagnetic", "kind_of_order_is_decided_in_this_method": false}, "notes_on_the_results": {"notes": ["Those differ slightly, which adds to the error of any difference between the runs, and can by itself fail a check.", "In the calculated order, spins are opposed in all of the Cu2–Cu3 pairs at 3.63 Å and in all of the Cu1–Cu1 pairs at 3.72 Å. An element's sites are numbered as they come in the structure. The real crystal's pattern can be another.", "It is an altermagnet, of d-wave type. No translation or inversion takes one spin's atoms to the other's, but a twofold rotation does. So the two spins' bands are split, with a sign that changes across two surfaces through Γ. Of the orders that were searched, the best that isn't an altermagnet lies within 0.5 meV per Cu of it, which is too close to rank. That compares the best order of each sort on the structure and k-points of the search's rougher runs, and so leaves out what each gains by relaxing. An order that alternates from cell to cell is no altermagnet. For each of the 4 distinct ways to double the cell, the one that is most like this order was also run, with no atom moved from this order's own relaxed structure. The lowest of those, which alternates across the (001) planes, lies within 0.5 meV per Cu of it, which is too close to rank. The energy that is given for the best other order counts the lowest of the doubled cells too.", "The splittings leave out spin–orbit coupling, and are between each band and the same band of the other spin at its k-point. A mean splitting is over a mesh of 251 k-points that is skewed to keep off the planes where symmetry allows no splitting. The largest splitting found in the top 1 eV of the filled states is 0.065 eV, between −0.91 and −0.84 eV from the valence top, at a point near k = (0.02, 0.62, 0.24). Bands are paired in order of energy, which understates a splitting where they cross. Here k is in the reciprocal axes of the conventional cell.", "The remaining notes are on the crystal's structure and ground state.", "The magnetic order is undecided, since the states that were compared may fill their orbitals differently."]}, "run_times": {"this_property": ["r²SCAN+U single point with band energies (25 atoms, 100 k-points, bands at 125 k-points, spin-polarised): 2.5 min on 16 vCPUs (AMD EPYC).", "r²SCAN+U single point, 3 runs (spin-polarised): from 25 s (25 atoms, 72 k-points) to 56 s (50 atoms, 36 k-points) on 16 vCPUs, summing to 1.9 min.", "r²SCAN+U single point, 2 runs (50 atoms, 36 k-points, spin-polarised): 78 s to 1.7 min each on 16 vCPUs (AMD EPYC).", "Together these used 2.0 vCPU-hours."]}}